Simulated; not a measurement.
{"formula": "ZnAl2Se4", "space_group": "Fd-3m", "property": "surface energy and band edges", "of": {"face": "(1 1 1)", "termination": "half a plane of Al, with Se at 1.36 Å beneath it as cut"}, "method": {"name": "r²SCAN on a slab, with HSE06 for the band edges that are marked so", "program": "dft", "known_error": "In our tests on ten faces, ionisation energies were on average 0.4 eV off in HSE06 and 0.8 in r²SCAN, and up to 1.1 and 1.7 too low (MgO), and seven faces' affinities 0.3 and 0.4 eV off on average, and up to 0.9 and 1.2; the surface energy is untested."}, "notes": ["The band edges are the crystal's own, and leave out the face's states in the gap.", "The cut leaves half of one plane on each side, and a face that ends in a whole plane can have very different values.", "The cut breaks 18.5 Al–Se (2.56 Å) bonds per nm², for the two new faces together.", "The slab is bare and stoichiometric. A learned potential (PET-OMat) chose its cut and starting positions, from which r²SCAN relaxed it, with its middle held. A reconstruction may have been missed.", "The remaining notes are on the crystal's structure and ground state.", "A real form can lie above another if it is made at high pressure or temperature. DFT can also misrank two forms, as r²SCAN puts rutile above anatase, and hcp Co above bcc.", "The gap in r²SCAN is typically 20 to 30% too narrow, by our tests."], "caution": "Some of these results are doubtful; see the notes after them.", "structure": {"origin_choice": 2, "cell": {"a": 10.592}, "sites": [["Zn", "8a", 0.125, 0.125, 0.125], ["Al", "16d", 0.5, 0.5, 0.5], ["Se", "32e", 0.259, 0.259, 0.259]], "relaxed_in": "r²SCAN", "starting_structure": "a calculated one from the Materials Project", "slab": {"atoms": 84, "thickness_A": 18.3, "surface_cell": {"a": 7.49, "b": 12.97, "gamma": 90.0}}}, "values": {"surface_energy_J_per_m2": 0.39, "ionisation_energy_eV": 6.85, "electron_affinity_eV": 4.72, "ionisation_energy_hse06_eV": 7.13, "electron_affinity_hse06_eV": 4.63, "gap_at_face_eV": 0.84, "filled_surface_states_above_valence_top_eV": 1.29, "tensile_surface_stress_averaged_over_directions_N_per_m": -2.7, "outer_atoms_move_out_from_slab_middle_A": {"Al": -2.16}}, "ground_state": {"method": "r²SCAN", "program": "dft", "energy_above_hull_meV_per_atom": 42, "magnetic_order": "none"}, "notes_on_the_results": {"notes": ["Relaxing forms new Al–Se bonds of 2.37 Å in place of severed ones.", "It moves Al atoms by up to 2.2 Å, so the values are of a face that has rearranged, and may no longer end as it was cut.", "The remaining notes are on the crystal's structure and ground state.", "The crystal lies 42 meV per atom above another structure of this formula, a measured one (COD 1537366) in space group I-4."]}, "run_times": {"this_property": ["The learned potential PET-OMat, first guess at the structure, which DFT may not use (14 atoms): 11 s on 4 vCPUs (AMD EPYC).", "The learned potential PET-OMat, screening and relaxations of candidate slabs, 3 runs (at most 128 atoms): from 1.7 min (1 face) to 6.1 min (8 faces) on 16 vCPUs (AMD EPYC), summing to 11 min.", "r²SCAN relaxation in a fixed cell, 6 runs (6 k-points, cell with vacuum): from 35 s (42 atoms, 5 steps) to 2.1 min (84 atoms, 8 steps) on 16 vCPUs (AMD EPYC), summing to 6.5 min.", "r²SCAN single point, 11 runs: from 32 s (70 atoms, 6 k-points, cell with vacuum) to 6.7 min (84 atoms, 32 k-points, cell with vacuum) on 16 vCPUs (AMD EPYC), summing to 17 min.", "r²SCAN single point, 7 runs: from 14 s (14 atoms, 42 k-points) to 54 s (42 atoms, 6 k-points, cell with vacuum) on 4 vCPUs (AMD EPYC), summing to 4.3 min.", "r²SCAN single point with band energies, 3 runs (6 k-points, bands at 14 k-points, cell with vacuum): from 86 s (70 atoms) to 3.2 min (84 atoms) on 16 vCPUs (AMD EPYC), summing to 7.5 min.", "r²SCAN single point with band energies (14 atoms, 3×3×3 k-mesh, bands at 1 k-point): 7 s on 4 vCPUs (AMD EPYC).", "HSE06 single point with band energies (14 atoms, 3×3×3 k-mesh, bands at 1 k-point): 20 s on 16 vCPUs (AMD EPYC).", "HSE06 single point, 3 runs (cell with vacuum): from 78 s (42 atoms, 4 k-points) to 97 s (56 atoms, 2 k-points) on 16 vCPUs (AMD EPYC), summing to 4.2 min.", "Together these used 13 vCPU-hours.", "These runs were for 4 cuts of its faces together."]}}